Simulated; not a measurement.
{"formula": "BaLu2PdO5", "space_group": "P4/mbm", "property": "band gap", "method": {"name": "HSE06, without phonons or spin–orbit coupling, but for the values that name the coupling", "program": "dft", "known_error": "We have no test on such crystals, and in our tests on nine compounds of Pd, Pt or Ir without moments, none an oxide, fluoride or chloride, HSE06 missed the measured gap by 0.3 eV on average, either way."}, "notes": ["If this gap lies between the filled and the empty d levels of Pd, excitations within that shell can absorb light far below it.", "HSE06's band edges were sought on its k-mesh, at points where the ground state's bands lie at or near their edges, and where its own levels pointed to a narrower gap. So a place that symmetry doesn't fix is usually taken from those bands, and is only rough.", "Coordinates of k are in the reciprocal axes of the conventional cell."], "values": {"band_gap_eV": 3.7, "gap_type": "indirect", "valence_top_at": "Z", "conduction_bottom_at": "near k = (0.3, 0.3, 0.5)", "least_direct_gap_eV": 3.88, "least_direct_gap_at": "Z", "band_gap_with_spin_orbit_eV": 3.69}, "structure": {"cell": {"a": 6.411, "c": 5.838}, "sites": [["Ba", "2a", 0, 0, 0], ["Lu", "4h", 0.1732, 0.6732, 0.5], ["Pd", "2d", 0, 0.5, 0], ["O", "2b", 0, 0, 0.5], ["O", "8k", 0.3591, 0.8591, 0.2629]], "relaxed_in": "r²SCAN", "starting_structure": "a guess, made by putting other elements into another crystal's structure, and relaxing or resizing it with learned potentials"}, "ground_state": {"method": "r²SCAN", "program": "dft", "energy_above_hull_meV_per_atom": 37, "band_gap_eV": 2.32, "magnetic_order": "none"}, "notes_on_the_results": {"notes": ["The gap with spin–orbit coupling is HSE06's, less the 0.01 eV that the coupling takes from the gap in r²SCAN on this structure."]}, "run_times": {"this_property": ["HSE06 single point with band energies (18 atoms, 36 k-points, bands at 7 k-points): 36 s on 16 vCPUs (Intel Xeon).", "r²SCAN+SOC single point with band energies (18 atoms, 36 k-points, with a search for the band edges over many further k-points): 13 s on 16 vCPUs (Intel Xeon).", "Together these used 13 vCPU-minutes.", "Of these, the runs added for a study of the band edges with spin–orbit coupling (methods run: r²SCAN+SOC) used 3.5 vCPU-minutes.", "A calculation may also rest on runs that weren't added for it."]}}